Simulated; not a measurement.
{"formula": "Ba3P3O10Cl", "space_group": "Pca2_1", "property": "relaxed structure and ground state", "method": {"name": "rev-vdW-DF2", "program": "VASP 6.6.1", "in_general": "The crystal is relaxed with density functional theory in VASP, a plane-wave PAW code, using rev-vdW-DF2, a nonlocal van der Waals functional, with spin. DFT starts from a learned potential's guess (PET-MAD or PET-OMat) where that lies near the starting structure, and from the starting structure too where the guess goes far. A few collinear magnetic orders are tried wherever a moment survives, and the relaxation keeps the starting symmetry unless such an order lowers it. All this is at 0 K, for perfectly ordered crystals, without zero-point energy, spin–orbit coupling or a Hubbard U. VASP gives the energies, forces and stresses, and our own optimiser moves the atoms and the cell, with the stress corrected for the finite cutoff."}, "structure": {"cell": {"a": 14.23, "b": 5.586, "c": 14.201}, "sites": [["Ba", "4a", 0.0578, 0.0123, 0], ["Ba", "4a", 0.1831, 0.5008, 0.4254], ["Ba", "4a", 0.2027, 0.9981, 0.713], ["P", "4a", 0.0326, 0.5003, 0.6538], ["P", "4a", 0.0835, 0.5146, 0.8613], ["P", "4a", 0.1803, 0.49, 0.1299], ["O", "4a", 0.0084, 0.5186, 0.9378], ["O", "4a", 0.0226, 0.5435, 0.7645], ["O", "4a", 0.0473, 0.2379, 0.6331], ["O", "4a", 0.0691, 0.4047, 0.1238], ["O", "4a", 0.1001, 0.6767, 0.6095], ["O", "4a", 0.138, 0.2786, 0.8577], ["O", "4a", 0.1485, 0.7334, 0.866], ["O", "4a", 0.1868, 0.7377, 0.0849], ["O", "4a", 0.2115, 0.4842, 0.2322], ["O", "4a", 0.224, 0.2887, 0.0704], ["Cl", "4a", 0.1191, 0.9969, 0.3585]], "relaxed_in": "rev-vdW-DF2", "starting_structure": "a measured one from the Crystallography Open Database", "before_relaxation": {"space_group": "Pca2_1", "cell": {"a": 14.277, "b": 5.597, "c": 14.159}, "sites": [["Ba", "4a", 0.0577, 0.0127, 0], ["Ba", "4a", 0.1829, 0.4991, 0.4269], ["Ba", "4a", 0.2027, 0.9973, 0.7132], ["P", "4a", 0.0349, 0.5034, 0.6515], ["P", "4a", 0.0852, 0.5137, 0.8594], ["P", "4a", 0.1774, 0.4913, 0.1316], ["O", "4a", 0.0082, 0.5182, 0.9326], ["O", "4a", 0.0298, 0.5447, 0.7604], ["O", "4a", 0.0508, 0.2467, 0.6299], ["O", "4a", 0.0676, 0.4099, 0.1254], ["O", "4a", 0.098, 0.6797, 0.605], ["O", "4a", 0.1385, 0.2804, 0.8571], ["O", "4a", 0.1481, 0.7301, 0.8671], ["O", "4a", 0.1841, 0.7352, 0.0879], ["O", "4a", 0.208, 0.4827, 0.2329], ["O", "4a", 0.2205, 0.2921, 0.0728], ["Cl", "4a", 0.1205, 0.9963, 0.3612]]}}, "values": {"volume_Å3_per_atom": 16.6, "density_g_per_cm3": 4.12, "formation_energy_eV_per_atom": -2.829, "band_gap_eV": 5.23, "least_direct_gap_eV": 5.23, "magnetic_order": "none"}, "measured": ["Measured at an unlisted temperature: a = 14.277 Å, b = 5.597 Å and c = 14.159 Å (Yu et al., Journal of the American Chemical Society, 2013; COD 4120694). The relaxed volume is 0.2% smaller. In the measured cell, the relaxed fractional coordinates put every atom within 0.12 Å of its measured place."], "notes_on_the_results": {"notes": ["Relaxed Ba₃P₃O₁₀Cl: space group Pca2_1, 68 atoms in the primitive cell, 16.60 Å³ per atom, 4.12 g/cm³", "Neighbours: Ba1 has 9 O at 2.68 to 3.24 Å and 1 Cl at 3.22 Å [1 more O at 3.83 Å]. Ba2 has 7 O at 2.72 to 3.21 Å and 2 Cl at 3.07 and 3.11 Å [2 more O at 3.72 to 3.82 Å]. Ba3 has 8 O at 2.74 to 3.13 Å and 1 Cl at 3.27 Å [1 more O at 3.68 Å]. P1, P2 and P3 have 4 O at 1.51 to 1.65 Å. O1, O5, O6, O9 and O10 have 1 P at 1.51 to 1.54 Å and 3 Ba at 2.72 to 3.24 Å. O2 has 2 P at 1.60 and 1.63 Å (140° apart). O3 has 1 P at 1.51 Å and 2 Ba at 2.79 and 2.82 Å. O4 has 2 P at 1.60 and 1.65 Å (139° apart) and 1 Ba at 2.81 Å. O7 has 1 P at 1.53 Å and 3 Ba (1 at 2.74, 1 at 2.78 and 1 at 2.85 Å). O8 has 1 P at 1.53 Å and 3 Ba (1 at 2.68, 1 at 2.81 and 1 at 3.21 Å). Cl has 4 Ba at 3.07 to 3.27 Å. The shortest Ba–P distance is 3.42 Å.", "Formation energy: −2.829 eV per atom, from bcc Ba (space group Im-3m), black P (space group Cmce; measured enthalpies usually start from red P or else from white P, which lies higher), O₂ molecules and Cl₂ molecules.", "Magnetism: no moments survive from a start with parallel spins.", "Band gap (rev-vdW-DF2): 5.23 eV, direct, at Γ."]}, "run_times": {"this_calculation": ["The learned potential PET-MAD, first guess at the structure, which DFT may not use (68 atoms): 23 s on 4 vCPUs (Intel Xeon).", "VASP, rev-vdW-DF2 single point, 2 runs (68 atoms): 9.2 min (4 k-points, spin-polarised, light settings) and 14 min (24 k-points) on 32 vCPUs (AMD EPYC).", "The learned potential PET-OMat, finite-difference Hessian to precondition DFT's relaxation (68 atoms): 26 s on 4 vCPUs (AMD EPYC).", "VASP, rev-vdW-DF2 relaxation (68 atoms, 4 k-points, 5 steps): 25 min on 32 vCPUs (AMD EPYC).", "VASP, rev-vdW-DF2 single point with band energies (68 atoms, 8 k-points, bands at 23 k-points): 23 min on 32 vCPUs (AMD EPYC).", "Together these used 38 vCPU-hours."]}}